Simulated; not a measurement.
{"formula": "RbKMg2Bi2", "space_group": "P4mm", "property": "relaxed structure and formation energy", "method": {"name": "r²SCAN+rVV10", "program": "dft"}, "notes": ["A learned potential took the relaxation's first steps, and DFT finished it. No distortion of lower symmetry was looked for, except any that an order of spins or orbitals brings, so the crystal may be unstable against one.", "The values with spin–orbit coupling rest on a further run, with no atom moved. All the others leave it out. In our tests on four compounds of Pb, formation energies lay 0.12 eV per atom below measured enthalpies on average without the coupling, and 0.03 below with it.", "The hull is built from a list of measured and predicted phases of these elements, in the same method. Most of those were relaxed by a learned potential and then loosely by DFT, which in a few left the potential's cell as it was.", "Without spin–orbit coupling, which lowers free atoms of Tl, Pb, Bi and Po, the cohesive energy is too high.", "A label such as Bi1 counts that element's sites, in the structure's order.", "The formation energy is relative to bcc Rb, bcc K, hcp Mg and rhombohedral Bi.", "Our list of phases has no other structure of this formula, so none was compared.", "Its two gaps alone don't show whether spin–orbit coupling has inverted the bands.", "Without spin–orbit coupling, the gap in r²SCAN+rVV10 of a compound of Pb, Bi or Po can be far wider than the real one, as it is in PbTe and Bi₂Te₃.", "With spin–orbit coupling a gap in r²SCAN+rVV10 is usually too narrow, unless the bands are inverted, so it needn't be nearer the real one than the gap without."], "structure": {"cell": {"a": 4.909, "c": 8.512}, "sites": [["Rb", "1a", 0, 0, 0], ["K", "1b", 0.5, 0.5, 0.2996], ["Mg", "2c", 0.5, 0, 0.6439], ["Bi", "1a", 0, 0, 0.4426], ["Bi", "1b", 0.5, 0.5, 0.8436]], "relaxed_in": "r²SCAN+rVV10", "before_relaxation": {"source": "a calculated one from the Open Quantum Materials Database", "space_group": "P4mm", "cell": {"a": 4.958, "c": 8.658}, "sites": [["Rb", "1a", 0, 0, 0], ["K", "1b", 0.5, 0.5, 0.3018], ["Mg", "2c", 0.5, 0, 0.6474], ["Bi", "1a", 0, 0, 0.4454], ["Bi", "1b", 0.5, 0.5, 0.8486]]}}, "values": {"formation_energy_eV_per_atom": -0.617, "energy_above_hull_meV_per_atom": 3, "cohesive_energy_eV_per_atom": 2.36, "band_gap_eV": 0.89, "gap_is_direct": false, "least_direct_gap_eV": 0.93, "density_g_per_cm3": 4.79, "volume_Å3_per_atom": 34.19, "magnetic_order": "none", "formation_energy_with_spin_orbit_eV_per_atom": -0.595, "band_gap_with_spin_orbit_eV": 0.34, "least_direct_gap_with_spin_orbit_eV": 0.39, "dimensions_of_bonding": 3, "is_polar": true, "nearest_neighbours_Å": {"Mg–Bi": 2.99, "K–Bi": 3.68, "Rb–Bi": 3.72}, "neighbours": {"Rb": "5 Bi (4 at 3.72 and 1 at 3.77 Å), 4 Mg at 3.90 Å and 4 K at 4.31 Å", "K": "5 Bi (4 at 3.68 and 1 at 3.88 Å), 4 Mg at 3.82 Å and 4 Rb at 4.31 Å [1 more Bi at 4.63 Å]", "Mg": "4 Bi at 2.99 Å, 4 Mg at 3.47 Å, 2 K at 3.82 Å and 2 Rb at 3.90 Å", "Bi1": "4 Mg at 2.99 Å, 4 K at 3.68 Å and 1 Rb at 3.77 Å", "Bi2": "4 Mg at 2.99 Å, 4 Rb at 3.72 Å and 1 K at 3.88 Å [1 more K at 4.63 Å]"}, "lowest_mixture_of_other_formulas": [{"formula": "KMgBi", "space_group": "P4/nmm", "share_of_atoms": 0.5, "formation_energy_eV_per_atom": -0.622, "structure_is_from": "the Materials Project"}, {"formula": "RbMgBi", "space_group": "P4/nmm", "share_of_atoms": 0.5, "formation_energy_eV_per_atom": -0.618, "structure_is_by_analogy": true}], "energy_above_that_mixture_meV_per_atom": 3}, "notes_on_the_results": {"notes": ["No moments survive from a start with parallel spins.", "The band gap is indirect, from Z to Γ. The least direct gap lies at Γ."], "on_the_method": {"known_error": "On compounds with a large volume per atom in our tests, it missed measured formation enthalpies by 0.06 eV per atom and volumes by 1.7% on average. Its competing phases and elements may have used any of our builds. Put on one zero, their energies agreed within 0.13 meV per atom in nine of ten, but about one magnetic run in fifty ended in another state."}}, "run_times": {"relaxation_and_ground_state": ["The learned potential PET-MAD, first guess at the structure, which DFT may not use (6 atoms): 11 s on 4 vCPUs (AMD EPYC).", "r²SCAN+rVV10 single point, 3 runs (6 atoms): from 9 s (75 k-points) to 19 s (192 k-points) on 4 vCPUs (Intel Xeon), summing to 45 s.", "r²SCAN+rVV10 relaxation (6 atoms, 100 k-points, 5 steps): 24 s on 4 vCPUs (Intel Xeon).", "r²SCAN+rVV10 single point with band energies, 6 runs (6 atoms, 128 k-points): from 11 s (bands at 6 k-points) to 30 s (bands at 73 k-points) on 4 vCPUs (Intel Xeon), summing to 96 s.", "r²SCAN+rVV10+SOC single point with band energies, 2 runs (6 atoms, 75 k-points): 12 s (with a search for the band edges over many further k-points) and 13 s (bands at 11 k-points) on 16 vCPUs (Intel Xeon).", "Together these used 18 vCPU-minutes."]}}